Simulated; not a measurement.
{"formula": "Rb2K2HgP2", "space_group": "R-3m", "property": "spin–orbit splittings at the band edges", "method": {"name": "r²SCAN with spin–orbit coupling", "program": "dft", "known_error": "In our tests on 11 semiconductors with no atom heavier than tellurium, r²SCAN's split-off energies were typically 5% under the measured ones (in Carrier and Wei, arXiv:cond-mat/0403409), while its gaps are usually too narrow, and its spin splittings have had only one test against measurement (Sakano et al., arXiv:1205.3005)."}, "notes": ["The bands, and so the gap, were made self-consistent with spin–orbit coupling, with no atom moved.", "The crystal has an inversion, which with time reversal keeps every level twofold, so no band's spins are split.", "Coordinates of k are in the reciprocal axes of the conventional cell.", "The remaining notes are on the crystal's structure and ground state.", "Without spin–orbit coupling, a narrow gap in r²SCAN+rVV10 of a compound of Sb, Te, Hg or Tl can be too wide as well as too narrow."], "values": {"r²SCAN_gap_without_the_coupling_eV": 1.17, "r²SCAN_gap_with_the_coupling_eV": 1.18, "valence_top_at": "zone-boundary point k = (0.5, 0, 0.5)", "conduction_bottom_at": "Γ", "valence_spin_splitting_meV": 0, "valence_spin_splitting_coefficient_α_eV_Å": 0, "conduction_spin_splitting_meV": 0, "conduction_spin_splitting_coefficient_α_eV_Å": 0}, "structure": {"cell": {"a": 5.681, "c": 27.917}, "sites": [["Rb", "6c", 0, 0, 0.2065], ["K", "6c", 0, 0, 0.3862], ["Hg", "3a", 0, 0, 0], ["P", "6c", 0, 0, 0.0854]], "relaxed_in": "r²SCAN+rVV10", "starting_structure": "a calculated one, made by putting other elements into a structure from the Materials Project or the Crystallography Open Database and relaxing it with the learned potential PET-OMat"}, "ground_state": {"method": "r²SCAN+rVV10", "program": "dft", "energy_above_hull_meV_per_atom": 2, "magnetic_order": "none"}, "notes_on_the_results": {"notes": ["Without the coupling, neither edge is a threefold level that lies clear of the other bands, so no split-off energy is given."]}, "run_times": {"this_property": ["r²SCAN single point, 2 runs (7 atoms): 5 s (32 k-points) and 16 s (196 k-points) on 4 vCPUs.", "r²SCAN single point with band energies, 2 runs (7 atoms, 32 k-points): 8 s (bands at 47 k-points) and 13 s (bands at 21 k-points) on 4 vCPUs.", "r²SCAN+SOC single point with band energies (7 atoms, 32 k-points, with a search for the band edges over many further k-points): 8 s on 16 vCPUs (Intel Xeon).", "Together these used 4.9 vCPU-minutes."]}}